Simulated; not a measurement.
{"formula": "In2O3", "space_group": "Ia-3", "property": "barrier to an ion's migration", "of": {"ion": "In", "charge": 3, "mechanism": "vacancy", "path": "the easiest"}, "method": {"name": "r²SCAN in a supercell, on paths from nudged elastic bands in the learned potential PET-MAD", "program": "The DFT code, with UPET 0.3.1 and ASE 3.30 for the paths"}, "notes": ["The barrier is the least energy, above the lowest form of one isolated vacancy, at which the hops that were found join into an endless path. The energy to make the vacancy, its binding to other defects, and zero-point motion are left out.", "The supercell has 80 atoms and repeats every 10.2 Å, with the crystal's lattice held. The vacancy is made by removing In³⁺, against a uniform background charge, so no polaron goes with it. A real vacancy may take a lower charge than that.", "The potential's own values and the size corrections come from structures that the learned potential PET-MAD relaxed and DFT didn't. The potential was trained on r²SCAN, and has no notion of charge.", "Each energy has its own size correction, for the strain between the defect and its periodic copies, which the potential finds in a cell of 320 atoms. By a sum over point charges, the charge's interaction with its copies makes the barrier too high by about 1.4 eV divided by the static permittivity, which wasn't calculated.", "An element's sites are numbered in the order in which the structure lists them.", "The search follows a limited number of forms and hops, and can miss a lower path.", "Fixed settings of the search for hops, unless a run says otherwise: BFGS relaxes the defect's forms to 0.015 eV/Å or for 150 steps, whichever comes first. A band starts with 5 to 9 images between its ends, and has springs of 1 eV/Å² and the improved tangent. FIRE moves it to 0.3 eV/Å or for 25 steps, and then, with its top image climbing and looser limits for the others, to 0.04 eV/Å or for 80 steps. A band that passes a resting place is split there. A top image that hasn't settled is then moved on its own, by BFGS. A hop is given up if its ends relax to other places, if over 0.12 eV/Å is left on its top image, or if an atom jumps over 2.2 Å between images. In a larger cell BFGS relaxes each form and saddle to 0.01 eV/Å or for 110 steps, with a saddle kept from moving along its band. Any band still running 120 minutes into the search is stopped, and so is any relaxation at 180 minutes.", "Fixed settings of DFT's correction of a hop: it takes up to 10 quasi-Newton steps, which start from the potential's force constants and move no atom over 0.2 Å. They end once the next is predicted to change the energy by under 0.02 eV, or 0.06 after the last that is allowed, and that change is added. A saddle whose first forces reach 0.15 eV/Å (rms) is also tested by a step off it, if any step is left.", "The remaining notes are on the crystal's structure and ground state.", "The gap of an oxide of Zn, Cd, In or tetravalent Sn in r²SCAN is often half the real one."], "caution": "Some of these results are doubtful; see the notes after them.", "values": {"barrier_eV": 1.86, "path_crosses_the_crystal": "in all three directions", "hops_calculated_in_DFT": [{"between": "In1 and In2", "length_Å": 3.84, "saddle_above_the_lowest_form_eV": 1.86}, {"between": "In2 and In2", "length_Å": 3.86, "saddle_above_the_lowest_form_eV": 2.07}, {"between": "In2 and In2", "length_Å": 3.37, "saddle_above_the_lowest_form_eV": 2.16}], "energy_above_the_lowest_form_eV": {"In1": 0.0, "In2": 0.16}, "neighbours_of_the_moving_ion": {"at_the_limiting_saddle": "3 O at 1.95 to 2.08 Å", "nearest_other_atom_there": "O at 2.63 Å", "nearest_O_there_had_they_not_moved": "1.66 to 2.15 Å", "nearest_O_when_it_is_on_its_lattice_site": "6 at 2.14 to 2.23 Å"}, "size_correction_in_the_barrier_eV": -0.15, "by_the_learned_potential_alone": {"barrier_eV": 1.9, "energies_along_the_limiting_hop_without_size_correction_eV": [0.09, 0.67, 1.73, 2.11, 1.8, 1.86, 1.47, 0.45, 0.01], "limiting_hop_bows_by_Å": 0.7}}, "structure": {"cell": {"a": 10.158}, "sites": [["In", "8a", 0, 0, 0], ["In", "24d", 0.2839, 0, 0.25], ["O", "48e", 0.0954, 0.1402, 0.6321]], "relaxed_in": "r²SCAN", "starting_structure": "a measured one from the Crystallography Open Database"}, "ground_state": {"method": "r²SCAN", "program": "dft", "energy_above_hull_meV_per_atom": 0, "magnetic_order": "none"}, "notes_on_the_results": {"notes": ["As the potential relaxes it, without DFT, the vacancy is lowest at In2. It is 0.02 eV higher at In1.", "In the potential, and before any correction for the cell's size, the limiting hop has a resting place on the way, 0.31 eV below the saddle.", "On the potential's vacancy and saddle, r²SCAN found forces of 0.42 eV/Å (rms). Relaxing them in r²SCAN moved atoms by up to 0.07 Å. That took 2 steps for the vacancy and 3 steps for the saddle.", "The limiting hop has another hump, at 1.86 eV in the potential, which DFT didn't calculate, so the barrier may be higher.", "In the supercell the potential has 2.11 eV for the saddle that limits its own easiest path, and on the same structures, with no atom moved, a second potential, PET-OMat, has 2.11 eV."]}, "run_times": {"this_property": ["The learned potential PET-MAD, relaxations and nudged elastic bands for a vacancy's hops (79 atoms, at least 4 paths, minima and saddles relaxed again with 319 atoms): 4.0 min on 16 vCPUs (Intel Xeon).", "The learned potential PET-MAD, finite-difference Hessian to precondition DFT's steps, 5 runs (79 atoms): 49 to 79 s each on 4 vCPUs (AMD EPYC), summing to 5.7 min.", "r²SCAN single point, 19 runs (79 atoms, 1 k-point, charged cell): 23 to 41 s each on 4 vCPUs (Intel Xeon), summing to 10 min.", "Together these used 2.1 vCPU-hours."]}}